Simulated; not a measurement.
{"material": "amorphous SiO₂/largely crystalline HfO₂ with an oxide layer of Y, at 3.6×10¹⁴ cations/cm²", "family": "thinner and thicker dipole layers between amorphous silica and largely crystalline hafnia", "design": {"dopant": "Y", "codopant": null, "share": 50, "cations": 4}, "added_cations_1e14_per_cm2": {"Y": 3.63}, "method": "Learned potentials made this structure. NEP89 quenched the two films, and PET-MAD relaxed them, and then, with every mass set to 25 u, melted the middle of the stack at 5000 K, held it at 3200 K for 4.5 ps, cooled it to 1400 K in 9 ps and then to 100 K, and relaxed it. r²SCAN at 500 eV (PAW, Γ point, dipole correction) then relaxed it for up to 12 steps, towards 0.12 eV/Å. Atoms tagged 0 stayed where the potentials put them, and those tagged 2 moved as one body. The undoped stacks' and crystalline oxides' values were calculated beforehand in the DFT code, with the same PAW files. A threshold shift is the vacuum step of a blank, which is the same stack with a layer of HfO₂, less this stack's. The blank's layer has as many cations as this one. What HSE06 adds to the blank is taken from a blank with eight. No cell was tested for whether bonds still join the silica to the hafnia.", "check_against_measurements": "At this dose the method failed its check. With La, Al and Y, mean shifts from the blank were 0.165 V off, where predicting no shift gives 0.166, though the three came out in the measured order. From the stack with no layer, which wasn't the check's zero, they were 0.05 V off. The measured values were interpolated or scaled from other doses, and the other elements and quantities are unchecked at this one. Measured with Y alone, in other stacks: −0.14 V for 0.1 nm of its oxide, and −0.22 V for 0.7 nm (Zheng et al., IEEE Transactions on Electron Devices, 2022).", "limits": "There is no silicon channel, gate metal or fixed charge, and the layer was put at the interface by hand. The potentials have no explicit long-range electrostatics. PET-MAD's energies favour large dipoles more than r²SCAN's do, so it probably exaggerates differences between layers. The slab's free faces can set its gap. The melt's height is fixed by an assumed volume for each oxide, which the added thickness mostly repeats.", "note": "This is one small glass. Its step scatters from glass to glass by 0.6 to 1.2 V, depending on the layer, so only the mean of many is a prediction. A state's shares are as the DFT code divides it among the atoms, and another division would give other shares.", "zero_of_the_shifts": "The blank only adds HfO₂ to HfO₂, which should shift nothing, yet its vacuum step lies 0.21 ± 0.05 V from that of the stack with no layer, for an unknown cause. So the zero of these shifts is unsure by about that much, and those from the blank were mostly more negative than the measured ones. This layer's mean shift is negative from the blank and positive from the stack with no layer, so the calculation doesn't show which way it moves a threshold.", "threshold_shift_of_all_cells_V": {"mean": -0.165, "standard_error": 0.071, "cells": 128, "mean_from_the_stack_with_no_layer": 0.048}, "r2SCAN": {"vacuum_step_hafnia_less_silica_eV": -1.423, "slab_gap_eV": 3.939, "highest_filled_state_shares": {"O": 0.96, "Si": 0.01, "Hf": 0.01, "Y": 0.02}, "lowest_empty_state_shares": {"O": 0.39, "Si": 0.0, "Hf": 0.61, "Y": 0.0}, "threshold_shift_V": -0.005, "largest_force_left_eV_per_angstrom": 0.076, "dopants": {"Y": {"effective_coordination_number": 5.23, "oxygen_bond_angstrom": 2.261, "share_of_its_oxygens_on_Si": 0.47, "share_of_its_oxygens_on_Hf": 0.65}}, "Si_O_Si_bridges": 43, "oxygens_on_one_Si": 10, "O_O_bonds": 0}, "structure_from_the_learned_potentials": {"cell_angstrom": [10.5, 10.5, 28.0], "elements": "O O O O O Si Si O O O O O O O Si O O Si O O O Si Si Si Si O O Si O O O Si O Si O O O O O O O Si O O O Si O Si O O Si Si O O Si O Si O O Si Si O O O Si O Si O O Si O Si O O O O Hf Hf O Hf Hf O O O O O O O O Hf O O Hf Hf O Hf O Hf Hf O O O Hf O Hf Hf O Hf O Hf O O O O Hf O Hf Hf O Hf O Hf O Hf O O O O O O O O O O O O O O O Hf Hf Hf O O Y Y O O Y O O O O Y", "tags": "0001000011000001111000010111010011111001001001101011111011010011100111102112122122111112222121222111112112221121221212221112111222121122212121121111111111", "positions_angstrom": [[8.595, 2.858, 5.272], [7.49, 2.323, 7.582], [4.572, 2.184, 7.866], [3.524, 2.416, 10.395], [8.938, 7.068, 8.523], [7.246, 3.088, 6.173], [4.482, 1.883, 6.277], [7.182, 4.684, 6.455], [4.451, 4.004, 12.203], [2.439, 2.447, 13.011], [0.291, 10.341, 7.936], [3.583, 8.041, 5.82], [9.866, 8.601, 6.23], [5.073, 6.066, 6.384], [10.054, 2.414, 5.874], [10.252, 4.48, 11.67], [4.435, 8.008, 9.748], [4.896, 2.337, 9.458], [1.448, 2.586, 15.392], [5.875, 2.416, 5.593], [7.478, 7.368, 6.421], [3.532, 6.531, 6.424], [8.811, 2.454, 8.504], [4.851, 0.143, 11.242], [6.568, 6.095, 6.958], [8.79, 3.597, 9.609], [1.796, 8.379, 10.196], [1.484, 8.874, 14.005], [2.935, 6.519, 7.944], [3.488, 5.091, 9.944], [10.207, 0.818, 5.536], [3.209, 9.513, 6.407], [5.31, 6.31, 11.394], [0.49, 8.608, 11.156], [0.733, 9.3, 12.597], [3.08, 8.835, 13.695], [8.974, 1.126, 9.396], [2.65, 5.409, 5.61], [6.499, 6.269, 8.579], [5.651, 3.762, 9.874], [4.184, 0.282, 6.032], [2.167, 3.931, 6.151], [1.013, 5.588, 9.696], [8.343, 9.506, 8.049], [10.048, 2.59, 7.484], [7.736, 6.738, 9.543], [6.583, 3.293, 15.099], [9.527, 10.202, 8.946], [8.158, 5.732, 10.676], [0.786, 3.398, 5.448], [5.594, 7.869, 10.858], [3.687, 2.546, 12.026], [9.914, 9.434, 10.296], [5.668, 1.025, 10.1], [0.74, 5.745, 11.288], [2.064, 4.099, 7.785], [3.16, 8.985, 9.578], [4.563, 1.192, 12.481], [1.741, 9.798, 5.812], [8.709, 4.278, 11.067], [8.673, 8.107, 7.254], [3.147, 9.31, 8.01], [10.433, 7.126, 11.462], [5.483, 9.233, 11.777], [6.744, 7.182, 14.696], [3.262, 2.797, 5.746], [2.335, 5.307, 8.856], [7.098, 8.007, 10.306], [6.922, 8.723, 15.103], [4.803, 4.839, 10.822], [5.318, 7.841, 17.317], [0.245, 10.005, 6.346], [3.901, 2.715, 22.662], [5.014, 9.856, 18.945], [2.373, 2.897, 18.557], [1.46, 2.714, 22.722], [8.9, 0.759, 18.579], [2.609, 4.464, 22.297], [9.109, 7.963, 20.708], [6.103, 2.763, 16.9], [0.021, 6.213, 21.198], [9.15, 9.719, 22.658], [4.827, 4.46, 17.028], [10.311, 6.254, 19.147], [10.371, 7.971, 17.024], [2.515, 9.657, 18.828], [1.251, 10.053, 15.113], [9.149, 2.718, 22.661], [6.708, 2.716, 22.715], [2.608, 0.963, 22.296], [6.389, 0.966, 20.897], [10.337, 9.696, 19.074], [7.855, 4.465, 22.289], [3.661, 4.455, 18.653], [1.46, 9.712, 22.721], [0.022, 2.715, 21.192], [9.112, 0.972, 20.704], [0.866, 2.584, 17.26], [3.724, 0.923, 18.548], [2.491, 8.131, 16.84], [9.553, 4.329, 14.531], [1.126, 7.404, 14.594], [2.608, 7.962, 22.298], [2.269, 5.283, 15.284], [1.269, 6.424, 16.571], [5.27, 6.216, 21.188], [6.385, 4.466, 20.898], [7.856, 7.965, 22.29], [2.291, 0.892, 17.068], [7.736, 4.575, 14.078], [3.861, 0.966, 20.71], [7.377, 4.102, 17.766], [6.709, 6.216, 22.714], [3.902, 9.718, 22.668], [9.145, 7.919, 18.617], [3.86, 7.97, 20.711], [1.136, 9.671, 17.301], [7.858, 0.966, 22.288], [1.137, 0.965, 20.906], [0.024, 9.713, 21.191], [7.82, 6.435, 18.491], [9.133, 4.668, 18.562], [4.98, 2.633, 18.985], [5.271, 2.715, 21.189], [4.979, 6.119, 19.117], [9.901, 2.719, 18.95], [7.388, 1.308, 17.425], [1.135, 4.466, 20.911], [1.462, 6.213, 22.728], [3.904, 6.216, 22.664], [10.243, 0.855, 17.13], [6.709, 9.716, 22.716], [7.525, 6.156, 15.796], [0.149, 4.579, 17.168], [9.106, 4.472, 20.705], [3.858, 4.47, 20.708], [9.15, 6.215, 22.669], [4.775, 1.086, 16.621], [1.137, 7.96, 20.909], [3.721, 7.949, 18.515], [5.27, 9.716, 21.192], [6.194, 5.994, 17.3], [5.209, 6.631, 14.938], [6.386, 7.967, 20.899], [1.017, 4.064, 13.859], [6.293, 9.79, 16.881], [7.325, 6.469, 13.369], [3.448, 10.269, 10.514], [3.339, 6.644, 13.908], [7.896, 9.464, 18.321], [1.946, 5.602, 12.347], [7.833, 3.684, 12.249], [2.537, 6.074, 18.212], [2.861, 1.05, 14.89]]}, "structure_after_r2SCAN": {"cell_angstrom": [10.5, 10.5, 28.0], "elements": "O O O O O Si Si O O O O O O O Si O O Si O O O Si Si Si Si O O Si O O O Si O Si O O O O O O O Si O O O Si O Si O O Si Si O O Si O Si O O Si Si O O O Si O Si O O Si O Si O O O O Hf Hf O Hf Hf O O O O O O O O Hf O O Hf Hf O Hf O Hf Hf O O O Hf O Hf Hf O Hf O Hf O O O O Hf O Hf Hf O Hf O Hf O Hf O O O O O O O O O O O O O O O Hf Hf Hf O O Y Y O O Y O O O O Y", "tags": "0001000011000001111000010111010011111001001001101011111011010011100111102112122122111112222121222111112112221121221212221112111222121122212121121111111111", "positions_angstrom": [[8.595, 2.858, 5.272], [7.49, 2.323, 7.582], [4.572, 2.184, 7.866], [3.505, 2.374, 10.387], [8.938, 7.068, 8.523], [7.246, 3.088, 6.173], [4.482, 1.883, 6.277], [7.182, 4.684, 6.455], [4.431, 3.953, 12.195], [2.39, 2.387, 12.971], [0.291, 10.341, 7.936], [3.583, 8.041, 5.82], [9.866, 8.601, 6.23], [5.073, 6.066, 6.384], [10.054, 2.414, 5.874], [10.205, 4.455, 11.632], [4.395, 7.976, 9.759], [4.88, 2.305, 9.459], [1.252, 2.489, 15.298], [5.875, 2.416, 5.593], [7.478, 7.368, 6.421], [3.532, 6.531, 6.424], [8.811, 2.454, 8.504], [4.826, 0.104, 11.239], [6.568, 6.095, 6.958], [8.774, 3.634, 9.56], [1.756, 8.355, 10.156], [1.236, 8.848, 14.005], [2.935, 6.519, 7.944], [3.465, 5.063, 9.955], [10.207, 0.818, 5.536], [3.209, 9.513, 6.407], [5.316, 6.265, 11.354], [0.449, 8.574, 11.113], [0.675, 9.298, 12.531], [2.872, 8.932, 13.883], [8.992, 1.134, 9.403], [2.65, 5.409, 5.61], [6.499, 6.269, 8.579], [5.63, 3.728, 9.868], [4.184, 0.282, 6.032], [2.167, 3.931, 6.151], [0.997, 5.587, 9.673], [8.343, 9.506, 8.049], [10.048, 2.59, 7.484], [7.727, 6.749, 9.542], [6.413, 3.169, 14.991], [9.527, 10.202, 8.946], [8.142, 5.743, 10.674], [0.786, 3.398, 5.448], [5.568, 7.831, 10.854], [3.664, 2.502, 12.022], [9.869, 9.401, 10.276], [5.639, 0.974, 10.084], [0.699, 5.721, 11.26], [2.064, 4.099, 7.785], [3.134, 8.964, 9.571], [4.543, 1.153, 12.472], [1.741, 9.798, 5.812], [8.658, 4.271, 11.031], [8.673, 8.107, 7.254], [3.147, 9.31, 8.01], [10.394, 7.1, 11.438], [5.427, 9.184, 11.79], [6.636, 7.06, 14.603], [3.262, 2.797, 5.746], [2.335, 5.307, 8.856], [7.065, 8.013, 10.294], [6.789, 8.584, 15.063], [4.786, 4.8, 10.822], [4.986, 7.727, 17.167], [0.245, 10.005, 6.346], [3.566, 2.6, 22.534], [4.703, 9.735, 18.813], [2.066, 2.801, 18.428], [1.124, 2.599, 22.595], [8.589, 0.656, 18.453], [2.273, 4.348, 22.169], [8.773, 7.848, 20.58], [5.816, 2.657, 16.754], [-0.315, 6.098, 21.07], [8.814, 9.603, 22.531], [4.531, 4.352, 16.879], [9.991, 6.144, 19.014], [10.054, 7.86, 16.91], [2.205, 9.543, 18.734], [0.872, 9.995, 15.085], [8.813, 2.603, 22.533], [6.372, 2.6, 22.588], [2.272, 0.848, 22.168], [6.053, 0.851, 20.77], [10.012, 9.582, 18.952], [7.519, 4.35, 22.162], [3.365, 4.339, 18.52], [1.124, 9.597, 22.593], [-0.313, 2.6, 21.064], [8.776, 0.857, 20.577], [0.571, 2.467, 17.124], [3.424, 0.811, 18.431], [2.176, 8.014, 16.745], [9.423, 4.208, 14.462], [0.878, 7.353, 14.491], [2.272, 7.847, 22.17], [2.033, 5.241, 15.236], [0.942, 6.31, 16.508], [4.935, 6.101, 21.06], [6.049, 4.351, 20.771], [7.52, 7.849, 22.162], [1.986, 0.769, 16.986], [7.608, 4.465, 14.015], [3.525, 0.851, 20.583], [7.053, 3.986, 17.672], [6.373, 6.101, 22.586], [3.566, 9.603, 22.54], [8.812, 7.807, 18.492], [3.524, 7.854, 20.583], [0.811, 9.564, 17.212], [7.522, 0.851, 22.16], [0.801, 0.849, 20.779], [-0.312, 9.598, 21.064], [7.496, 6.323, 18.38], [8.816, 4.549, 18.441], [4.662, 2.524, 18.861], [4.935, 2.6, 21.061], [4.679, 6.001, 18.98], [9.585, 2.604, 18.832], [7.071, 1.198, 17.319], [0.799, 4.351, 20.783], [1.126, 6.098, 22.601], [3.568, 6.101, 22.537], [9.931, 0.755, 17.014], [6.374, 9.601, 22.588], [7.321, 5.986, 15.725], [-0.151, 4.458, 17.062], [8.77, 4.356, 20.578], [3.522, 4.354, 20.58], [8.814, 6.1, 22.542], [4.467, 0.979, 16.465], [0.801, 7.845, 20.782], [3.412, 7.842, 18.395], [4.934, 9.601, 21.065], [5.894, 5.887, 17.16], [5.081, 6.53, 14.776], [6.051, 7.851, 20.771], [0.894, 3.971, 13.769], [6.002, 9.679, 16.742], [7.294, 6.381, 13.302], [3.41, 10.234, 10.529], [3.116, 6.666, 13.966], [7.583, 9.357, 18.19], [1.896, 5.579, 12.327], [7.752, 3.637, 12.164], [2.224, 5.957, 18.119], [2.647, 0.881, 14.818]]}, "run_times": ["melt and quench of 2 cells with the learned potential PET-MAD, 64 runs (154 atoms): 2,004 to 4,438 s each on 4 vCPUs (AMD EPYC, Intel Xeon).", "r²SCAN relaxation, 128 runs (154 atoms): 98 to 738 s each on 16 vCPUs (AMD EPYC, Intel Xeon).", "HSE06 single point, 4 runs (154 atoms): 364 to 607 s each on 16 vCPUs (AMD EPYC)."]}